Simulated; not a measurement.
{"formula": "LiSrTa2O6(OH)", "space_group": "Ama2", "property": "electronic permittivity and Born charges", "method": {"name": "HSE06 perturbation theory, with the ions held, on the structure from r²SCAN", "program": "dft", "known_error": "In our tests of HSE06 on 19 crystals without moments, the electronic permittivity was typically 2% from the measured one, and at worst 35% too low, but no tested crystal was molecular or hydrogen-bonded."}, "notes": ["The indices and the reflectance, at normal incidence, hold well below the gap and above the vibrations, and the polarisability is by Clausius and Mossotti's relation. A single permittivity is a mean over directions, and the single index and the reflectance follow from the mean electronic permittivity. The principal indices are listed lowest first, and the birefringence is their spread.", "Tensors have x along a and y in the plane of a and b, and a Born tensor is that of the atom at its site's listed position, with a row for each direction of the field. An element's sites are numbered in the structure's order.", "The values leave out spin–orbit coupling.", "The remaining notes are on the crystal's structure and ground state.", "The gap in r²SCAN is typically 20 to 30% too narrow, by our tests."], "caution": "Some of these results are doubtful; see the notes after them.", "structure": {"cell": {"a": 5.562, "b": 5.531, "c": 18.736}, "sites": [["Li", "4a", 0, 0, 0], ["Sr", "4b", 0.25, 0.2483, 0.2437], ["Ta", "4b", 0.25, 0.2489, 0.6316], ["Ta", "4b", 0.25, 0.2478, 0.8587], ["O", "4a", 0, 0, 0.1239], ["O", "4a", 0, 0, 0.346], ["O", "4a", 0, 0, 0.6433], ["O", "4a", 0, 0, 0.8323], ["O", "4b", 0.25, 0.2054, 0.9539], ["O", "4b", 0.25, 0.2311, 0.5242], ["O", "4b", 0.25, 0.2863, 0.7351], ["H", "4b", 0.25, 0.0777, 0.4992]], "relaxed_in": "r²SCAN", "starting_structure": "a calculated one from the Materials Cloud three-dimensional crystals database, as copied in the data set Massive Atomic Diversity"}, "values": {"electronic_permittivity": 3.81, "refractive_index": 1.95, "principal_refractive_indices": [1.872, 1.99, 1.992], "birefringence": 0.12, "reflectance_below_the_gap": 0.104, "electronic_polarisability_Å3_per_formula_unit": 16.6, "electronic_permittivity_tensor": [[3.96, 0, 0], [0, 3.97, 0], [0, 0, 3.5]], "born_charges_e": [{"site": "Li", "mean": 1.17, "tensor": [[1.03, -0.01, 0], [0.05, 1.04, 0], [0, 0, 1.44]]}, {"site": "Sr", "mean": 2.38, "tensor": [[2.5, 0, 0], [0, 2.54, 0.01], [0, 0.07, 2.11]]}, {"site": "Ta1", "mean": 7.37, "tensor": [[8.09, 0, 0], [0, 8.01, -0.45], [0, -0.08, 6.0]]}, {"site": "Ta2", "mean": 6.44, "tensor": [[6.99, 0, 0], [0, 6.97, 0.07], [0, -0.23, 5.35]]}, {"site": "O1", "mean": -2.98, "tensor": [[-3.85, 2.29, 0], [2.19, -3.69, 0], [0, 0, -1.41]]}, {"site": "O2", "mean": -2.82, "tensor": [[-3.62, 1.99, 0], [1.93, -3.57, 0], [0, 0, -1.27]]}, {"site": "O3", "mean": -2.97, "tensor": [[-3.84, -2.14, 0], [-2.21, -3.81, 0], [0, 0, -1.26]]}, {"site": "O4", "mean": -2.76, "tensor": [[-3.42, -1.61, 0], [-1.68, -3.42, 0], [0, 0, -1.43]]}, {"site": "O5", "mean": -1.95, "tensor": [[-1.16, 0, 0], [0, -1.29, 0.29], [0, 0.36, -3.4]]}, {"site": "O6", "mean": -1.86, "tensor": [[-1.17, 0, 0], [0, -1.33, -0.2], [0, -0.04, -3.09]]}, {"site": "O7", "mean": -2.55, "tensor": [[-1.92, 0, 0], [0, -2.01, -0.13], [0, -0.1, -3.72]]}, {"site": "H", "mean": 0.53, "tensor": [[0.37, 0, 0], [0, 0.56, 0.12], [0, 0.42, 0.66]]}]}, "ground_state": {"method": "r²SCAN", "program": "dft", "energy_above_hull_meV_per_atom": 19, "magnetic_order": "none"}, "notes_on_the_results": {"notes": ["The structure's stability wasn't tested in HSE06. In r²SCAN a vibration at Γ is imaginary, at 50i cm⁻¹."]}, "run_times": {"this_property": ["HSE06 single point (24 atoms, 20 k-points): 30 s on 16 vCPUs (AMD EPYC).", "HSE06 DFPT permittivity and Born charges with their ground state (24 atoms, 20 k-points, further k-points of its own for the field's response): 2.1 min on 16 vCPUs (AMD EPYC).", "Together these used 42 vCPU-minutes."]}}